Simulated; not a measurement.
{"subject": "A step of wet etching: the Ge–H bond of GeH(GeH₃)₂–H, attacked in water by OH⁻, with 3 further water molecules", "context": "The cluster is a free molecule that stands for one site of germanium, with no lattice to hold it. The etchant is met in TMAH, KOH and ammonia baths. Clusters and etchants are crossed systematically, so this needn't be a workable etch, and one step's rate isn't a film's etch rate.", "cluster_smiles": "[GeH3][GeH:1]([GeH3])[H:2]", "etchant_smiles": "[OH-:3]", "numbered_atoms": "1 is the centre, 2 leaves it, and 3 or an atom like it attacks. Protons on N, O, S and halogens are free to move, so the names are of the starting forms.", "total_charge": -1, "method": {"search": "A learned potential (OrbMol-v2), with a correction for the solvent that we fitted to DFT, searched at random for the complexes, intermediates and saddles, with protons passing directly or by way of the other molecules. It kept only paths on which the named etchant breaks the named bond, though a water may bind the centre too, and which leave the cluster's other bonds whole. So an attack by another of the molecules, on another bond or on a capping group may be faster. Most of that search ran on a quicker network that we taught to copy the potential, which then refined the lowest. All structures are closed shells, so no path by way of radicals, or of the solid's own electrons and holes, was searched.", "structures_and_vibrations": "B3LYP-D4 in PySCF, in a C-PCM continuum of water with SMD's radii (but at least 2 Å for metals), then converged the lowest candidates, followed each saddle downhill to both its ends by relaxations in short steps, and gave the vibrations, by differences of its forces. Its basis is def2-SVP on H to F, and def2-TZVP on heavier atoms without the main groups' f functions, with diffuse functions on N, chalcogens and halogens. Every structure, vibration and energy here is from DFT or beyond. ", "energies": "Final energies are single points by PySCF, in the def2-TZVPD basis with density fitting, in SMD's continuum of water at 25 °C, with SMD18's radii for Br and I and at least 2 Å for each metal. Elements past Kr have def2's scalar-relativistic core potentials, and there is no other relativity, no spin–orbit coupling and no counterpoise correction. The second continuum is C-PCM, with 1.2 times the van der Waals radii (1.32 Å for H, and at least 2.4 Å for metals) and no surface tensions. The values in a vacuum are on the same structures. There most ions with two or more negative charges don't bind their last electrons, which only the basis holds in. CCSD(T) is a composite estimate of its basis limit in a vacuum, with ωB97M-V's solvation energy added: Hartree–Fock in quadruple zeta, MP2's correlation extrapolated from triple and quadruple zeta (both by PySCF), and Psi4's DLPNO-CCSD(T) less its local MP2 in triple zeta, with its normal cut-offs, but for a tight one on pairs and looser ones on triples. The bases are jun-cc-pV(n+d)Z for H, B to F and Al to Cl, cc-pwCVnZ for the d block, and aug-cc-pwCVnZ less its highest diffuse shell for the heavier p block, with core potentials from Cu on. The d block's outer cores and the heavier p block's d shells are correlated, and other cores are frozen. On 14 small reactions of ours, the local approximation was 0.014 eV (0.6% of their mean size) from canonical CCSD(T) on average, and at most 0.04 eV (3%), and bound every complex a little too weakly.", "charges_and_bond_orders": "Charges, Wiberg's bond orders (both in intrinsic atomic orbitals) and frontier levels are ωB97M-V's in SMD. Atoms are numbered by their lines in that point's own structure, and angles are in degrees.", "free_energies": "A free energy adds to each method's energy the zero-point and thermal terms of a rigid rotor and harmonic oscillator, with Grimme's free-rotor entropy for soft modes, at 1 mol/L. Each state is the lowest arrangement that was found for it, with no symmetry number or entropy of conformers, so values are for one bond. Changes of conformer and of hydrogen bonds, the moves of protons away from an intermediate's centre or within the reactants' and products' complexes, and a metal's uptake of water are all taken to be fast.", "barriers_and_rates": "The barrier is the largest rise in free energy along the path, from the separate reactants, their complex, or any intermediate that is reached before that rise's top. B3LYP-D4, with estimated thermal terms, judges which minima off the path are so reached. But where such a minimum seemed deep enough to raise the barrier, and its way in lay within about 30 kJ/mol of that top, ωB97M-V at 25 °C settles it for all methods. Every method's barrier is along the path that is lowest by ωB97M-V, which needn't be its own lowest. Rates are Eyring's, with no tunnelling or recrossing. The continuum is that of pure water at 25 °C at every temperature, which is a rough stand-in for a hot or concentrated bath, and its own entropy is counted in the energy. Bringing molecules together costs a gas's entropy here, so a barrier from the separate reactants probably grows too fast with temperature, by roughly 15 kJ/mol in 100 K, and these rates give no reliable activation energy."}, "known_errors": "These calculations missed their check against measurements, in every method. On 31 measured rates of molecules in water, ωB97M-V's barriers are 13 kJ/mol (17%) off on average, which is over a hundredfold in rate. It orders 49 of 53 clearly different pairs of molecules' rates rightly, but its differences are about as far off as the measured ones are large. Against 19 etch rates of Si, Ge and their compounds, each taken as one site's barrier, it's 27 kJ/mol (30%) off, and orders only 16 of 21 clear pairs rightly, so it doesn't predict selectivities. Its 22 activation energies are 30 kJ/mol (51%) too low on average. No molecule tested an oxidation, fluoride's attack on Si, or any bond of Si or Ge but Si–O, and nothing tested HfO₂, ZrO₂, a low-k film or any III–V compound but AlN. For bonds of Ge, ωB97M-V rightly makes SiGe slower than Si in TMAH, but with a barrier 40 kJ/mol (46%) too high. That of Ge in H₂O₂ is 57 (83%) too high, which wrongly makes it slower than Si there, though it really etches far faster. Water's own path also runs in such a bath, so a barrier above water's doesn't mean that this etchant slows the step. In our own tests, three new searches in place of the one, with an earlier and less thorough way of following them up, moved 102 barriers by 4 kJ/mol (6%) on average, 13 of them by over 10, and by at most 26. Converging and vibrating the structures again in a triple-zeta basis on every atom moved 21 smaller cases' barriers by 1.2 kJ/mol (1.4%) on average, and by at most 4. The forces leave out the grid's response. Adding it, on a finer grid, moved 34 structures' free energies by 0.3 kJ/mol on average (0.4% of a typical barrier), and by at most 3.", "separate_reactants": {"about": "The zero of every level is the cluster alone at 1 mol/L, and the etchant together with its waters at 1 mol/L, each in the continuum.", "cluster": {"centre": "Ge2", "centre's_charge": 0.15, "centre's_neighbours": [{"atoms": "Ge2–H7", "group": "H, which leaves", "length_ang": 1.546, "bond_order": 0.97, "charge": -0.08}, {"atoms": "Ge2–Ge1", "group": "GeH₃", "length_ang": 2.437, "bond_order": 0.99, "charge": 0.28, "angle_from_the_leaving_atom": 110}, {"atoms": "Ge2–Ge3", "group": "GeH₃", "length_ang": 2.437, "bond_order": 0.99, "charge": 0.28, "angle_from_the_leaving_atom": 110}, {"atoms": "Ge2–H8", "group": "H", "length_ang": 1.546, "bond_order": 0.97, "charge": -0.08, "angle_from_the_leaving_atom": 107}], "highest_filled_eV": -9.348, "lowest_empty_eV": 1.337}, "etchant_with_its_waters": {"molecules": "OH⁻ + 3 H₂O", "highest_filled_eV": -9.85}}, "mechanism": "direct: no adduct of the new group was found to lie on the path", "lowest_path_found": [{"point": "the reactants' complex", "molecules": "Ge₃H₈ + OH⁻ + 3 H₂O", "free_energy_at_25_C_kJ_per_mol": {"ωB97M-V": 34.0, "PBE0-D3(BJ)": 33.3, "r²SCAN-D4": 33.8, "LC-ωPBE-D3(BJ)": 34.3, "CCSD(T)": 36.1, "ωB97M-V in C-PCM": 45.9}, "energy_without_thermal_terms_by_ωB97M-V_kJ_per_mol": -23.3, "centre": "Ge2", "centre's_charge": 0.14, "centre's_neighbours": [{"atoms": "Ge2–H4", "group": "H, which leaves", "length_ang": 1.545, "bond_order": 0.96, "charge": -0.08}, {"atoms": "Ge2–Ge1", "group": "GeH₃", "length_ang": 2.435, "bond_order": 1.0, "charge": 0.27, "angle_from_the_leaving_atom": 110}, {"atoms": "Ge2–Ge3", "group": "GeH₃", "length_ang": 2.435, "bond_order": 1.0, "charge": 0.28, "angle_from_the_leaving_atom": 110}, {"atoms": "Ge2–H12", "group": "H", "length_ang": 1.547, "bond_order": 0.97, "charge": -0.08, "angle_from_the_leaving_atom": 107}]}, {"point": "held point 1", "what": "No lower saddle was found for this part, in which Ge2–O5 forms and Ge2–H4 breaks. In its place this is the structure relaxed with Ge2–H4 held apart, from which DFT falls to the bonded side when it's let go.", "force_left_on_that_bond_eV_per_ang": 0.06, "free_energy_at_25_C_kJ_per_mol": {"ωB97M-V": 121.4, "PBE0-D3(BJ)": 125.1, "r²SCAN-D4": 124.5, "LC-ωPBE-D3(BJ)": 126.7, "CCSD(T)": 135.6, "ωB97M-V in C-PCM": 134.0}, "energy_without_thermal_terms_by_ωB97M-V_kJ_per_mol": 76.3, "centre": "Ge2", "centre's_charge": 0.55, "centre's_neighbours": [{"atoms": "Ge2–H4", "group": "H, which leaves", "length_ang": 3.508, "bond_order": 0, "charge": -0.61}, {"atoms": "Ge2–Ge1", "group": "GeH₃", "length_ang": 2.438, "bond_order": 0.98, "charge": 0.27, "angle_from_the_leaving_atom": 68}, {"atoms": "Ge2–Ge3", "group": "GeH₃", "length_ang": 2.442, "bond_order": 0.96, "charge": 0.25, "angle_from_the_leaving_atom": 73}, {"atoms": "Ge2–O5", "group": "OH", "length_ang": 1.863, "bond_order": 0.7, "charge": -0.85, "hydrogen_bonds_accepted": 1, "angle_from_the_leaving_atom": 165}, {"atoms": "Ge2–H12", "group": "H", "length_ang": 1.548, "bond_order": 0.93, "charge": -0.09, "angle_from_the_leaving_atom": 89}], "other_imaginary_modes_counted_as_real_per_cm": ["19i"]}, {"point": "intermediate 1", "what": "an intermediate with the bond broken and a new group on the centre", "molecules": "Ge₃H₈O + H⁻ + 3 H₂O", "free_energy_at_25_C_kJ_per_mol": {"ωB97M-V": 115.2, "PBE0-D3(BJ)": 112.1, "r²SCAN-D4": 107.4, "LC-ωPBE-D3(BJ)": 121.2, "CCSD(T)": 125.1, "ωB97M-V in C-PCM": 121.4}, "energy_without_thermal_terms_by_ωB97M-V_kJ_per_mol": 57.1, "centre": "Ge2", "centre's_charge": 0.56, "centre's_neighbours": [{"atoms": "Ge2–H4", "group": "H, which leaves", "length_ang": 3.578, "bond_order": 0, "charge": -0.55}, {"atoms": "Ge2–Ge1", "group": "GeH₃", "length_ang": 2.445, "bond_order": 0.95, "charge": 0.24, "angle_from_the_leaving_atom": 88}, {"atoms": "Ge2–Ge3", "group": "GeH₃", "length_ang": 2.45, "bond_order": 0.95, "charge": 0.25, "angle_from_the_leaving_atom": 91}, {"atoms": "Ge2–O5", "group": "OH", "length_ang": 1.831, "bond_order": 0.75, "charge": -0.88, "hydrogen_bonds_accepted": 1, "angle_from_the_leaving_atom": 40}, {"atoms": "Ge2–H12", "group": "H", "length_ang": 1.546, "bond_order": 0.95, "charge": -0.09, "angle_from_the_leaving_atom": 141}]}, {"point": "saddle 1", "what": "Between the two ends of its descents, H22 moves from O8 to H4.", "unstable_mode_per_cm": "1286i", "that_mode_mostly_changes": ["H4–H22", "O8–H22"], "free_energy_at_25_C_kJ_per_mol": {"ωB97M-V": 120.5, "PBE0-D3(BJ)": 114.8, "r²SCAN-D4": 104.6, "LC-ωPBE-D3(BJ)": 126.1, "CCSD(T)": 128.5, "ωB97M-V in C-PCM": 119.7}, "energy_without_thermal_terms_by_ωB97M-V_kJ_per_mol": 67.6, "centre": "Ge2", "centre's_charge": 0.57, "centre's_neighbours": [{"atoms": "Ge2–H4", "group": "H, which leaves", "length_ang": 3.361, "bond_order": 0, "charge": -0.47}, {"atoms": "Ge2–Ge1", "group": "GeH₃", "length_ang": 2.448, "bond_order": 0.95, "charge": 0.22, "angle_from_the_leaving_atom": 111}, {"atoms": "Ge2–Ge3", "group": "GeH₃", "length_ang": 2.446, "bond_order": 0.96, "charge": 0.23, "angle_from_the_leaving_atom": 74}, {"atoms": "Ge2–O8", "group": "OH", "length_ang": 1.808, "bond_order": 0.81, "charge": -0.92, "hydrogen_bonds_accepted": 1, "angle_from_the_leaving_atom": 39}, {"atoms": "Ge2–H12", "group": "H", "length_ang": 1.552, "bond_order": 0.93, "charge": -0.1, "angle_from_the_leaving_atom": 134}], "other_changing_bonds": [{"atoms": "H4–H22", "length_ang": 1.072, "bond_order": 0.45}, {"atoms": "O8–H22", "length_ang": 1.183, "bond_order": 0.45}]}, {"point": "the products' complex", "molecules": "Ge₃H₇O⁻ + H₂ + 3 H₂O", "free_energy_at_25_C_kJ_per_mol": {"ωB97M-V": 21.3, "PBE0-D3(BJ)": 24.9, "r²SCAN-D4": 13.6, "LC-ωPBE-D3(BJ)": 24.7, "CCSD(T)": 19.4, "ωB97M-V in C-PCM": 20.0}, "energy_without_thermal_terms_by_ωB97M-V_kJ_per_mol": -9.5, "centre": "Ge2", "centre's_charge": 0.59, "centre's_neighbours": [{"atoms": "Ge2–H4", "group": "H₂, which leaves", "length_ang": 3.735, "bond_order": 0, "charge": -0.0}, {"atoms": "Ge2–Ge1", "group": "GeH₃", "length_ang": 2.451, "bond_order": 0.94, "charge": 0.21}, {"atoms": "Ge2–Ge3", "group": "GeH₃", "length_ang": 2.45, "bond_order": 0.94, "charge": 0.21}, {"atoms": "Ge2–O5", "group": "O", "length_ang": 1.781, "bond_order": 0.88, "charge": -0.96, "hydrogen_bonds_accepted": 3}, {"atoms": "Ge2–H12", "group": "H", "length_ang": 1.559, "bond_order": 0.91, "charge": -0.12}], "imaginary_modes_counted_as_real_per_cm": ["34i"]}], "barrier": {"at_25_C_kJ_per_mol": {"ωB97M-V": 121.4, "PBE0-D3(BJ)": 125.1, "r²SCAN-D4": 124.5, "LC-ωPBE-D3(BJ)": 126.7, "CCSD(T)": 135.6, "ωB97M-V in C-PCM": 134.0}, "range_over_the_methods_kJ_per_mol": 14.2, "that_range_as_percent_of_ωB97M-V's_barrier": 12, "by_ωB97M-V_it_runs": "from the separate reactants to held point 1", "its_parts_by_ωB97M-V_kJ_per_mol": {"energy_in_a_vacuum": 87.9, "the_continuum": -11.6, "zero_point_energy": -3.4, "thermal_enthalpy": 3.2, "minus_T_times_entropy": 45.3}, "the_same_rise_by_the_structures'_B3LYP-D4_kJ_per_mol": 138.6}, "rates": [{"celsius": 25, "barrier_by_ωB97M-V_kJ_per_mol": 121.4, "log10_of_the_rate_per_second_with_1_mol_per_L_of_etchant": {"ωB97M-V": -8.5, "PBE0-D3(BJ)": -9.1, "r²SCAN-D4": -9.0, "LC-ωPBE-D3(BJ)": -9.4, "CCSD(T)": -11.0, "ωB97M-V in C-PCM": -10.7}, "log10_of_the_dilute_rate_constant_from_the_separate_reactants_by_ωB97M-V_L_per_mol_s": -8.5}, {"celsius": 80, "barrier_by_ωB97M-V_kJ_per_mol": 131.0, "log10_of_the_rate_per_second_with_1_mol_per_L_of_etchant": {"ωB97M-V": -6.5, "PBE0-D3(BJ)": -6.9, "r²SCAN-D4": -6.8, "LC-ωPBE-D3(BJ)": -7.3, "CCSD(T)": -8.5, "ωB97M-V in C-PCM": -8.2}}], "another_path": {"mechanism": "direct: no adduct of the new group was found to lie on the path", "points": ["the reactants' complex", {"point": "saddle 2", "what": "Between the two ends of its descents, Ge2–O8 forms, Ge2–H4 breaks and H16 moves from O5 to H4.", "unstable_mode_per_cm": "905i", "that_mode_mostly_changes": ["O5–H16", "H4–H16"], "free_energy_at_25_C_kJ_per_mol": {"ωB97M-V": 133.7, "PBE0-D3(BJ)": 130.8, "r²SCAN-D4": 119.8, "LC-ωPBE-D3(BJ)": 139.4, "CCSD(T)": 149.8, "ωB97M-V in C-PCM": 130.6}, "energy_without_thermal_terms_by_ωB97M-V_kJ_per_mol": 81.5, "centre": "Ge2", "centre's_charge": 0.49, "centre's_neighbours": [{"atoms": "Ge2–H4", "group": "H₂, which leaves", "length_ang": 2.241, "bond_order": 0.17, "charge": -0.33}, {"atoms": "Ge2–Ge1", "group": "GeH₃", "length_ang": 2.437, "bond_order": 0.96, "charge": 0.25, "angle_from_the_leaving_atom": 80}, {"atoms": "Ge2–Ge3", "group": "GeH₃", "length_ang": 2.437, "bond_order": 0.96, "charge": 0.26, "angle_from_the_leaving_atom": 80}, {"atoms": "Ge2–O8", "group": "OH", "length_ang": 1.917, "bond_order": 0.58, "charge": -0.9, "hydrogen_bonds_accepted": 1, "angle_from_the_leaving_atom": 173}, {"atoms": "Ge2–H12", "group": "H", "length_ang": 1.535, "bond_order": 0.94, "charge": -0.09, "angle_from_the_leaving_atom": 80}], "other_changing_bonds": [{"atoms": "H4–H16", "length_ang": 0.992, "bond_order": 0.51}, {"atoms": "O5–H16", "length_ang": 1.281, "bond_order": 0.38}]}, "the products' complex"], "barrier_at_25_C_kJ_per_mol": {"ωB97M-V": 133.7, "PBE0-D3(BJ)": 130.8, "r²SCAN-D4": 119.8, "LC-ωPBE-D3(BJ)": 139.4, "CCSD(T)": 149.8, "ωB97M-V in C-PCM": 130.6}}, "net_reaction": {"about": "That bond's reaction with the neutral reagent, between separate molecules in the continuum with no explicit water, each at 1 mol/L but for water, which is pure. Against eight measured equilibria, ωB97M-V's net reactions are 28 kJ/mol (109%) too favourable for the four in which HF replaces a borate's OH, and 6 (47%) off on average for the rest.", "smiles": "O + [GeH3][GeH2][GeH3] >> [H][H] + [OH][GeH]([GeH3])[GeH3]", "free_energy_at_25_C_kJ_per_mol": {"ωB97M-V": 6.4, "PBE0-D3(BJ)": 11.6, "r²SCAN-D4": 1.1, "LC-ωPBE-D3(BJ)": 10.6, "CCSD(T)": 9.6, "ωB97M-V in C-PCM": 5.1}, "energy_without_thermal_terms_by_ωB97M-V_kJ_per_mol": 19.8}, "other_saddles_or_held_points": {"about": "These are the structures' own B3LYP-D4 energies, with no thermal terms, above the reactants' complex. None is on the paths above.", "list": [{"between": ["the reactants' complex", "an adduct"], "is_a_saddle": true, "energy_kJ_per_mol": 71.7, "changing_bonds_ang": ["Ge–Ge 2.60", "Ge–O 2.20"]}, {"between": ["intermediate 1", "an adduct"], "is_a_saddle": false, "energy_kJ_per_mol": 108.0, "changing_bonds_ang": ["Ge–H 3.51"]}]}, "starts_in_the_search": 8599, "doubts": ["Some of these results are doubtful; see the notes after them."], "series": ["Ge–H, with H or GeH₃ on the centre, in which what changes is the number of GeH₃ groups on the centre", "MH–H with two M′H₃ groups, in which what changes is the elements M and M′", "GeH(GeH₃)₂–H with each etchant"], "structures_ang": {"the separate cluster": ["Ge 0.078 -1.775 1.013", "Ge -0.942 0.286 0.205", "Ge 0.616 1.564 -1.163", "H 1.325 -1.458 1.865", "H -0.905 -2.591 1.881", "H 0.518 -2.656 -0.175", "H -2.202 -0.053 -0.624", "H -1.400 1.145 1.406", "H -0.028 2.865 -1.689", "H 1.074 0.728 -2.376", "H 1.867 1.945 -0.344"], "the reactants' complex": ["Ge 0.617 1.632 2.020", "Ge 0.283 -0.765 1.746", "Ge -2.029 -1.309 1.211", "H 1.229 -1.320 0.658", "O 2.763 0.853 -0.960", "O -0.122 -2.113 -1.994", "O -1.521 1.679 -1.699", "O 0.628 0.362 -2.376", "H -0.249 2.142 3.193", "H 0.211 2.404 0.752", "H 2.092 1.955 2.340", "H 0.658 -1.475 3.069", "H -2.198 -2.816 0.922", "H -2.527 -0.532 -0.024", "H -2.943 -0.942 2.400", "H 2.673 0.277 -0.187", "H 1.932 0.660 -1.518", "H 0.127 -2.301 -1.077", "H -1.944 1.108 -1.040", "H -0.683 1.170 -1.974", "H 0.179 -1.153 -2.147", "H 0.823 0.483 -3.316"], "held point 1": ["Ge 1.344 0.240 -1.796", "Ge 0.997 -0.654 0.446", "Ge -1.287 -0.641 1.311", "H -0.182 2.634 0.117", "O 1.418 -2.451 0.194", "O -2.382 2.330 -0.986", "O 1.276 2.841 2.113", "O -0.598 -3.285 -1.509", "H 2.088 -0.828 -2.629", "H 2.195 1.522 -1.763", "H -0.004 0.540 -2.473", "H 2.027 -0.139 1.481", "H -2.289 -0.646 0.138", "H -1.568 0.580 2.206", "H -1.510 -1.927 2.137", "H 1.359 -2.943 1.028", "H -2.607 1.401 -0.821", "H -1.482 2.443 -0.535", "H 0.685 2.743 1.296", "H 1.701 1.973 2.195", "H 0.138 -3.045 -0.896", "H -1.319 -2.689 -1.254"], "intermediate 1": ["Ge -1.166 1.668 -0.700", "Ge -1.312 -0.092 0.992", "Ge -0.171 0.481 3.082", "H 1.707 -1.440 -0.374", "O -0.642 -1.664 0.334", "O 2.557 0.678 0.624", "O 1.184 -0.671 -2.694", "O -1.316 -1.968 -2.356", "H 0.304 1.968 -1.061", "H -1.912 1.281 -1.993", "H -1.795 2.963 -0.141", "H -2.790 -0.461 1.257", "H 0.551 1.838 2.965", "H 0.868 -0.600 3.439", "H -1.187 0.579 4.242", "H -1.217 -1.936 -1.377", "H 2.209 -0.177 0.220", "H 1.834 1.308 0.484", "H 1.032 0.283 -2.612", "H 1.425 -0.962 -1.758", "H 0.335 -1.567 0.077", "H -0.497 -1.511 -2.650"], "saddle 1": ["Ge -2.077 0.388 -0.969", "Ge 0.019 1.581 -0.550", "Ge 0.048 2.505 1.715", "H 2.162 -0.328 1.199", "O 0.012 -1.499 1.807", "O -0.333 -3.125 -0.459", "O 1.037 -1.590 -2.352", "O 1.439 0.486 -0.776", "H -1.992 -0.517 -2.216", "H -3.225 1.399 -1.192", "H -2.459 -0.493 0.240", "H 0.184 2.725 -1.585", "H 1.444 3.038 2.104", "H -0.951 3.681 1.809", "H -0.375 1.451 2.759", "H 0.868 -1.027 1.594", "H -0.237 -2.573 0.349", "H 0.154 -2.621 -1.150", "H -0.661 -0.804 1.735", "H 1.912 -1.952 -2.553", "H 1.213 -0.786 -1.770", "H 1.819 0.060 0.260"], "the products' complex": ["Ge -0.406 -2.379 1.081", "Ge 1.054 -0.725 0.014", "Ge 2.018 0.752 1.714", "H -1.762 1.087 1.669", "O 0.149 0.219 -1.195", "O -0.105 2.752 -0.602", "O 0.860 -0.086 -3.683", "O -2.421 -0.266 -1.221", "H -1.063 -3.327 0.051", "H 0.387 -3.257 2.078", "H -1.543 -1.697 1.874", "H 2.214 -1.480 -0.702", "H 2.885 -0.049 2.715", "H 2.918 1.846 1.094", "H 0.916 1.465 2.529", "H -2.311 1.575 1.470", "H 0.000 1.768 -0.822", "H -0.689 2.760 0.170", "H 0.472 -0.926 -3.966", "H 0.588 0.010 -2.709", "H -1.424 -0.086 -1.198", "H -2.738 0.041 -0.360"], "saddle 2": ["Ge 1.815 0.115 -0.756", "Ge -0.257 0.919 0.243", "Ge -0.006 2.609 1.980", "H 0.524 -0.367 1.905", "O -0.079 -2.497 1.388", "O -0.970 -2.652 -1.108", "O -1.280 -0.456 -2.861", "O -1.070 1.836 -1.231", "H 3.001 0.444 0.177", "H 2.068 0.819 -2.111", "H 1.808 -1.406 -1.002", "H -1.433 -0.052 0.422", "H 1.452 2.642 2.482", "H -0.359 4.017 1.444", "H -0.924 2.316 3.186", "H 0.273 -1.302 1.687", "H -0.621 -2.588 -0.163", "H -1.823 -3.102 -1.027", "H 0.741 -3.002 1.498", "H -1.160 -1.169 -2.194", "H -1.231 0.384 -2.350", "H -0.468 2.494 -1.610"]}, "notes_on_the_results": {"doubts": ["The highest point of the climb is held point 1, and no saddle, so the barrier is only a rough one."]}, "run_times": ["search by a learned potential (OrbMol-v2) plus a model of solvation, 4 runs (11 to 22 atoms): 18 to 1,309 s each on 16 vCPUs (AMD EPYC).", "convergence of saddles, with the descents to their ends, by B3LYP-D4 in C-PCM water, in PySCF, 6 runs (22 atoms): 498 to 1,011 s each on 8 vCPUs (AMD EPYC, Intel Xeon).", "relaxation of the lowest candidates by B3LYP-D4 in C-PCM water, in PySCF, 4 runs (22 atoms): 35 to 479 s each on 8 vCPUs (AMD EPYC, Intel Xeon).", "vibrations by B3LYP-D4 in C-PCM water, in PySCF, 7 runs (12 to 22 atoms): 214 to 970 s each on 16 vCPUs (AMD EPYC, Intel Xeon).", "relaxation of the lowest candidates by B3LYP-D4 in C-PCM water, in PySCF, 5 runs (2 to 12 atoms): 12 to 108 s each on 4 vCPUs (AMD EPYC).", "vibrations by B3LYP-D4 in C-PCM water, in PySCF, 4 runs (2 to 11 atoms): 4 to 227 s each on 4 vCPUs (AMD EPYC).", "search by a learned potential (OrbMol-v2) plus a model of solvation, 2 runs (2 to 3 atoms): 10 to 13 s each on 4 vCPUs (AMD EPYC).", "def2-TZVPD single points in PySCF, in four functionals in SMD water, and in ωB97M-V also in C-PCM and a vacuum, 11 runs (2 to 22 atoms): 5 to 696 s each on 4 vCPUs (AMD EPYC)."]}